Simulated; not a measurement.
{"formula": "RbNdIn2I6", "space_group": "R3", "property": "effective masses", "method": {"name": "r²SCAN+rVV10 without spin–orbit coupling or phonons, as the bare bands' conductivity masses, averaged over each edge's carriers at 300 K", "program": "Our DFT code and BoltzTraP2 26.3.1"}, "notes": ["A carrier's mass is the harmonic mean over directions.", "The distance to the next band is the least at one k-point, among the states within 0.1 eV of the edge.", "Spin–orbit coupling on its heavy atoms can change the masses markedly.", "Real 4f levels, which are left out, can lie within the gap, and then take the place of a band edge.", "Coordinates of k are in the reciprocal axes of the conventional cell.", "The remaining notes are on the crystal's structure and ground state.", "Nd is calculated as trivalent, with its 4f electrons held in the core, so their moment and levels are left out. Its PAW file is pslibrary's, regenerated with an added f projector that was set by agreement with VASP.", "The ground state leaves out spin–orbit coupling, which may narrow its gap.", "The gap in r²SCAN+rVV10 is usually too narrow, but the 4f levels that are left out, above all Pr's and Tb's, can really lie inside a wide gap, and make the real one narrower still."], "caution": "Some of these results are doubtful; see the notes after them.", "values": {"electron_mass_mₑ": 3.2, "electron_masses_by_direction_mₑ": {"in the ab plane": 3.9, "along c": 2.4}, "electron_density_of_states_mass_mₑ": 4.9, "effective_density_of_conduction_states_at_300_K_per_cm3": 2.7e+20, "conduction_bottom_at": "zone-boundary point k = (0.5, 0, 0.5)", "distance_to_the_next_conduction_band_eV": 0.0, "hole_mass_mₑ": 0.84, "hole_masses_by_direction_mₑ": {"in the ab plane": 0.74, "along c": 1.1}, "hole_density_of_states_mass_mₑ": 0.8, "effective_density_of_valence_states_at_300_K_per_cm3": 1.8e+19, "valence_top_at": "Γ", "distance_to_the_next_valence_band_eV": 0.78}, "structure": {"cell": {"a": 8.675, "c": 21.574}, "sites": [["Rb", "3a", 0, 0, 0], ["Nd", "3a", 0, 0, 0.479], ["In", "3a", 0, 0, 0.2757], ["In", "3a", 0, 0, 0.7963], ["I", "9b", 0.0146, 0.3885, 0.2236], ["I", "9b", 0.0329, 0.7372, 0.3864]], "relaxed_in": "r²SCAN+rVV10", "starting_structure": "a calculated one from the Alexandria database"}, "ground_state": {"method": "r²SCAN+rVV10", "program": "our DFT code", "energy_above_hull_meV_per_atom": 78, "magnetic_order_without_4f_moments": "none"}, "notes_on_the_results": {"notes": ["The remaining notes are on the crystal's structure and ground state.", "The crystal's relaxation moved far from the starting structure."], "on_the_method": {"known_error": "We have no test on bands as narrow as its electrons', whose masses depend strongly on the functional, and whose real carriers often hop as small polarons."}}, "run_times": {"this_property": ["Our DFT code, r²SCAN+rVV10 single point with band energies (10 atoms, 3×3×3 k-mesh, bands at 23 k-points): 22 s on 4 vCPUs (Intel Xeon).", "Our DFT code, r²SCAN+rVV10 single point with band energies, 4 runs (10 atoms, 3×3×3 k-mesh): from 31 s (bands at 158 k-points) to 73 s (bands at 320 k-points) on 16 vCPUs (Intel Xeon), summing to 3.0 min.", "BoltzTraP2, band interpolation and Boltzmann transport (10 atoms, 4 bands, 328 irreducible k-points): 5 s on 4 vCPUs (Intel Xeon).", "Together these used 50 vCPU-minutes."]}}